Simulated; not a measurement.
{"formula": "In4As3P", "space_group": "Pmm2", "property": "point defect", "of": {"defect": "Tm on In's site", "site": ["In", "1b", 0, 0.5, 0.0151]}, "method": {"name": "r²SCAN+rVV10 supercell at one k-point, searched from several starting structures in PBEsol, corrected for its size, and set against HSE06's band edges, with the 4f electrons of Tm held in the core, as many as Tm³⁺ has", "program": "VASP 6.6.1, with our DFT code for the band edges and the permittivity, and pydefect 0.10.1 for the correction", "known_error": "This sort of defect wasn't checked systematically, but donors' levels deeper than 0.1 eV were 0.4 eV from measured ones on average, and anion vacancies' 0.6 eV; any level at which the 4f shell of Tm gains or loses an electron is missing, and so is any charge that needs one; formation energies were 0.5 eV off for Schottky and Frenkel pairs, nearly all in halides, and a like calculation of neutral oxygen vacancies was 0.8 eV off."}, "notes": ["The 4f electrons of Tm are held in the core, so any band edge, level or trapping that they would bring is left out.", "An electron that might trap itself beside it wasn't sought. Only the nearest neighbours are listed, so longer bonds may be left out."], "caution": "Some of these results are doubtful; see the notes after them.", "structure": {"cell": {"a": 4.264, "b": 8.531, "c": 6.032}, "sites": [["In", "1a", 0, 0, 0], ["In", "1b", 0, 0.5, 0.0151], ["In", "2h", 0.5, 0.2559, 0.4998], ["As", "1c", 0.5, 0, 0.2544], ["As", "2g", 0, 0.2536, 0.7538], ["P", "1d", 0.5, 0.5, 0.2532]], "relaxed_in": "r²SCAN+rVV10", "starting_structure": "a calculated one from the Materials Project"}, "values": {"host_band_gap_eV": 0.64, "stable_charges": [0], "transition_levels": [], "formation_energy_with_fermi_level_at_valence_band_top_eV": {"0": 1.74}, "formation_energy_with_fermi_level_in_mid_gap_eV": 1.74, "growth_for_these_energies": {"favours_the_defect": "most", "chemical_potentials_from_elements_at_0_K_eV": {"Tm": -3.06, "In": 0.0}, "in_equilibrium_with": ["solid InAs from the Materials Project", "solid TmP from the Materials Project"]}}, "ground_state": {"method": "r²SCAN+rVV10", "program": "our DFT code", "energy_above_hull_meV_per_atom": 2, "magnetic_order": "none"}, "notes_on_the_results": {"notes": ["Charges from +2 to −2 were calculated, in a supercell of 48 atoms whose images lie 10.4 Å apart. There, at one mean-value k-point, away from Γ, VASP relaxed 19 defect structures with PBEsol, and then, with r²SCAN+rVV10, the best at each charge that the defect held. A relaxation stops, often at its first step in the second functional, once it is predicted to gain under 4 meV more in the first or 8 meV in the second, and that gain is counted. One that runs out of steps may have up to 50 meV left. The size correction (after Kumagai and Oba) uses a static permittivity of 13.7 to 14.4 by axis, from our DFT code's perturbation theory with r²SCAN. That functional gives this crystal a direct gap of only 0.36 eV, so the permittivity is a rough one, from a coarse k-mesh that avoids the points of high symmetry. Of three sites it is on the one that is lowest at a charge of 0, by 0.12 and 0.23 eV in PBEsol. Its other charges were started only there, and on another site its levels may differ.", "Aligned by the mean electrostatic potential, HSE06's valence-band top lies 0.16 eV below r²SCAN+rVV10's, and its conduction-band bottom 0.15 eV above r²SCAN+rVV10's, whose gap is 0.33 eV with the supercell's settings. Unless it is said below, a deep level stays put while those edges move, so its depth changes by that edge's shift.", "The defect is neutral at every Fermi level, with no level in the gap.", "At a charge of 0, it has 2 P at 2.66 Å and 2 As at 2.72 Å, where In had 2 P at 2.57 Å and 2 As at 2.63 Å.", "These energies put the crystal 2 meV per atom above its competing phases of other formulas, which is within the functional's error, so it is taken as level with them, which narrows the chemical potentials' range or fixes them.", "With the Fermi level at the valence-band top, the formation energy is 4.00 eV at a charge of +2, 4.35 eV at +1 and 5.78 eV at −2. By these runs those charges are never stable, and in a larger cell the defect may not keep them.", "The remaining notes are on the crystal's structure and ground state.", "In r²SCAN+rVV10, a gap as narrow as this crystal's is often half the real one, or less."]}, "run_times": {"this_property": ["Our DFT code, r²SCAN single point, 2 runs (8 atoms): 10 s (54 k-points) and 20 s (180 k-points) on 4 vCPUs (AMD EPYC).", "Our DFT code, r²SCAN single point with band energies (8 atoms, 108 k-points, bands at 135 k-points): 10 s on 16 vCPUs (AMD EPYC).", "Our DFT code, r²SCAN single point with band energies, 3 runs (8 atoms, 108 k-points): from 10 s (bands at 4 k-points) to 14 s (bands at 17 k-points) on 4 vCPUs (AMD EPYC), summing to 35 s.", "Our DFT code, HSE06 single point with band energies (8 atoms, 108 k-points, bands at 3 k-points): 2.3 min on 16 vCPUs (AMD EPYC).", "Our DFT code, r²SCAN DFPT permittivity and Born charges with their ground state (8 atoms, 54 k-points): 87 s on 16 vCPUs (AMD EPYC).", "Our DFT code, r²SCAN DFPT Γ-point phonons with their ground state (8 atoms, 54 k-points): 7.7 min on 16 vCPUs (AMD EPYC).", "pydefect, finite-size charge corrections, 17 runs: 2 to 4 s each on 4 vCPUs (AMD EPYC), summing to 45 s.", "Its runs, timed or not, include those on the perfect crystal, and any on an element, but not those behind its hull of competing phases."]}}